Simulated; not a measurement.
{"formula": "Ta4GaAl", "space_group": "P4/mcc", "property": "relaxed structure and formation energy", "method": {"name": "r²SCAN", "program": "dft", "known_error": "On alloys and other crystals with few anions or none in our tests, it missed measured formation enthalpies by 0.05 eV per atom and volumes by 1.5% on average. Its competing phases and elements may have used any of our builds. Put on one zero, their energies agreed within 0.13 meV per atom in nine of ten, but about one magnetic run in fifty ended in another state."}, "notes": ["A learned potential took the relaxation's first steps, and DFT finished it. No distortion of lower symmetry was looked for, except any that an order of spins or orbitals brings, so the crystal may be unstable against one.", "The values with spin–orbit coupling rest on a further run, with no atom moved. All the others leave it out.", "The hull is built from a list of measured and predicted phases of these elements, in the same method. Most of those were relaxed by a learned potential and then loosely by DFT, which in a few left the potential's cell as it was.", "In our tests the cohesive energies of 22 transition metals missed by 0.4 eV per atom on average, and a compound carries its elements' errors in proportion.", "The states at the Fermi level are averaged over about 0.1 eV.", "The formation energy is relative to bcc Ta, α-Ga and fcc Al.", "Our list of phases has no other structure of this formula, so none was compared."], "values": {"formation_energy_eV_per_atom": -0.259, "energy_above_hull_meV_per_atom": 46, "cohesive_energy_eV_per_atom": 6.63, "band_gap_eV": 0.0, "states_at_fermi_level_per_eV_per_atom": 0.53, "unenhanced_sommerfeld_coefficient_mJ_per_K2_per_mol_of_atoms": 1.26, "density_g_per_cm3": 13.42, "volume_Å3_per_atom": 16.91, "magnetic_order": "none", "formation_energy_with_spin_orbit_eV_per_atom": -0.268, "band_gap_with_spin_orbit_eV": 0.0, "states_at_fermi_level_with_spin_orbit_per_eV_per_atom": 0.58, "dimensions_of_bonding": 3, "is_polar": false, "nearest_neighbours_Å": {"Al–Al": 2.55, "Ga–Ga": 2.55, "Ta–Ga": 2.69}, "neighbours": {"Ta": "2 Ga at 2.69 Å, 2 Al at 2.71 Å and 11 Ta at 2.80 to 3.38 Å", "Ga": "2 Ga at 2.55 Å and 8 Ta at 2.69 Å", "Al": "2 Al at 2.55 Å and 8 Ta at 2.71 Å"}, "lowest_mixture_of_other_formulas": [{"formula": "Ta2Al", "space_group": "P4_2/mnm", "share_of_atoms": 0.5, "formation_energy_eV_per_atom": -0.302, "structure_is_from": "the Materials Project"}, {"formula": "Ta2Ga", "space_group": "I4/mcm", "share_of_atoms": 0.5, "formation_energy_eV_per_atom": -0.308, "structure_is_from": "OQMD"}], "energy_above_that_mixture_meV_per_atom": 46}, "structure": {"cell": {"a": 6.306, "c": 5.104}, "sites": [["Ta", "8m", 0.1552, 0.3417, 0], ["Ga", "2a", 0, 0, 0.25], ["Al", "2c", 0.5, 0.5, 0.25]], "relaxed_in": "r²SCAN", "before_relaxation": {"source": "a calculated one from the Alexandria database", "space_group": "P4/mcc", "cell": {"a": 6.341, "c": 5.13}, "sites": [["Ta", "8m", 0.1556, 0.3428, 0], ["Ga", "2a", 0, 0, 0.25], ["Al", "2c", 0.5, 0.5, 0.25]]}}, "notes_on_the_results": {"notes": ["No lower state came from starting with parallel spins."]}, "run_times": {"relaxation_and_ground_state": ["The learned potential PET-MAD, first guess at the structure, which DFT may not use (12 atoms): 12 s on 4 vCPUs (AMD EPYC).", "r²SCAN single point, 5 runs (12 atoms): from 8 s (48 k-points, spin-polarised) to 20 s (432 k-points) on 4 vCPUs (AMD EPYC), summing to 64 s.", "r²SCAN relaxation, 2 runs (12 atoms): 9 s (180 k-points, 6 steps) and 10 s (432 k-points, 4 steps) on 16 vCPUs (AMD EPYC).", "r²SCAN single point with band energies (12 atoms, 250 k-points, bands at 126 k-points): 15 s on 16 vCPUs (AMD EPYC).", "r²SCAN single point with density of states (12 atoms, 108 k-points, 864-point k-mesh for the density of states): 17 s on 4 vCPUs (AMD EPYC).", "r²SCAN+SOC single point with density of states (12 atoms, 108 k-points, 864-point k-mesh for the density of states): 26 s on 16 vCPUs (AMD EPYC).", "Together these used 22 vCPU-minutes."]}}